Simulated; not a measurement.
{"material": "amorphous Sb₂₈Ge₈Te₆₄", "family": "selector and phase-change alloys", "design": {"base": "Te", "second": "Sb", "second_percent": 28, "third": "Ge", "third_percent": 8, "fourth": null, "fourth_percent": 0}, "nominal_atomic_percent": {"Ge": 8.0, "Sb": 28.0, "Te": 64.0}, "method": "One cell of this glass, which learned potentials quenched from the melt and DFT then relaxed. One cell's values scatter about the glass's. The melts were cooled under a load, which was chosen to bring six trial glasses near their measured densities. So fast a quench leaves more disorder than a real glass has, and the composition may really crystallise or unmix. The cells were relaxed in r²SCAN+rVV10 at one k-point, without spin, first by VASP and then more tightly by our DFT code, which moved this cell's atoms by up to 1.04 Å. The density, the neighbours, the spectrum and HSE06's levels are our DFT code's, of the cells as it left them. The moduli, the formation energy and any dielectric constant are VASP's, of the cells as VASP had left them. A cell counts as relaxed if no force is over 0.15 eV/Å. A learned potential proposes how the ions follow a strain or a field, and directions in which it slides are pinned. That can leave one cell's modulus a fifth too high. The moduli are Voigt's averages, an upper bound. Neighbours are counted within 0.4 Å of the sum of their covalent radii but not across four-membered rings, and their means are over the atoms. The mean bond length averages each kind of bond's median. The formation energy is from the elements' crystals and molecules, whose runs had their own cutoff and k-meshes, with no correction. The electrons' responses are plain r²SCAN's. The spectrum is our DFT code's, of independent electrons on a 2×2×2 mesh, with the empty bands raised by HSE06's shift. Tauc's line is fitted where α is 100,000 to 400,000 per cm. The index is at 1550 nm, from that spectrum alone. The index leaves out the defects' absorption, below the Tauc gap or under 0.25 eV in r²SCAN. From that cut up to the foot of the range of Tauc's fit, or to 0.2 eV above the cut if that is higher, ε₂ is capped by a curve of Tauc's form, (1 − cut/E)², which is scaled to meet the spectrum there, so that ε₂ falls to zero with no step. That shape is a choice. The cut, and the share of ε₂ that the cap keeps, are the whole glass's. A nearly gapless cell's index can be a fifth from the others'. In plain r²SCAN this cell's gap is 0.53 eV at Γ, but 0.34 eV on the spectrum's mesh, so a gap at Γ overstates its band gap.", "check_against_measurements": {"summary": "Against measurements on chalcogenide films and glasses, this method's mean error, and its root-mean-square error in a change, were: density 3% low and 4% (32 cases, and 1 with no value); Young's modulus 14% low and 20% (32 cases); index 7% high and 11% (18 cases); dielectric constant κ 4% high and 24% (8 cases, and 2 with no value); Tauc gap 22% low and 29% (27 cases). Over amorphous materials of all sorts, they were 1% high and 2% for 50 bond lengths, and 1% high and 13% for 53 coordination numbers. Between like materials the Tauc gap did no better than predicting no change. There were too few cases to judge dielectric constant κ. No formation energy or thermal conductivity was compared. The check didn't have the cap on the spectrum, or our DFT code's relaxation, spectra and levels, so the errors with those are untested.", "properties": {"density": {"bar": "met", "least_change_taken_as_resolved": "10%"}, "Young's modulus": {"bar": "missed, with an error in a change of 20%, against a bar of 13% and 44% for predicting no change", "least_change_taken_as_resolved": "22%"}, "refractive index": {"bar": "missed, with an error in a change of 11%, against a bar of 3.5% and 22% for predicting no change", "least_change_taken_as_resolved": "13%"}, "mean bond length": {"bar": "missed, with an error in a change of 2.7% among films, against a bar of 2% and 22% for predicting no change", "least_change_taken_as_resolved": "4%"}, "mean coordination number": {"bar": "missed, with an error in a change of 13% (15% among films), against a bar of 10% and 69% for predicting no change", "least_change_taken_as_resolved": "17%"}}, "failed": {"Tauc gap, between like materials": "an error in a change of 29%, against a bar of 9% and 24% for predicting no change"}}, "atoms_in_the_cell": {"Ge": 8, "Sb": 28, "Te": 64}, "density_g_per_cm3": 5.758, "youngs_modulus_gpa": null, "mean_coordination": 2.6, "mean_bond_length_angstrom": 2.828, "formation_energy_ev_per_atom": 0.015, "refractive_index": 4.632, "tauc_gap_ev": 0.819, "bulk_modulus_gpa": null, "shear_modulus_gpa": null, "electronic_dielectric_constant": 19.722, "hse06_gap_between_levels_at_gamma_ev": 0.768, "failures": [], "structure_from_the_learned_potential": {"cubic_cell_side_angstrom": 15.004, "positions_angstrom": {"Ge": [[4.929, 4.892, 10.443], [6.463, 9.631, 14.89], [6.979, 1.769, 1.707], [8.742, 2.528, 13.701], [14.316, 3.968, 4.565], [12.159, 12.944, 11.992], [6.579, 14.902, 6.185], [8.87, 10.915, 11.462]], "Sb": [[3.72, 14.502, 10.705], [8.153, 8.794, 2.99], [14.885, 13.511, 1.464], [2.32, 5.706, 0.879], [12.553, 14.599, 4.779], [8.523, 14.346, 10.061], [4.139, 6.747, 7.439], [0.971, 11.288, 11.748], [1.189, 7.022, 11.437], [0.878, 11.608, 7.917], [1.385, 10.019, 0.358], [13.29, 4.727, 13.517], [12.614, 8.921, 12.603], [3.369, 13.591, 5.278], [6.823, 13.651, 14.483], [11.282, 11.013, 3.641], [10.267, 11.39, 7.496], [7.479, 12.526, 2.061], [4.246, 1.811, 14.12], [1.273, 3.942, 7.984], [9.182, 6.346, 14.091], [0.276, 7.906, 3.932], [7.416, 6.411, 5.248], [10.563, 1.827, 6.914], [0.229, 0.688, 12.536], [0.747, 1.21, 2.142], [12.937, 4.841, 6.717], [7.82, 6.921, 9.461]], "Te": [[2.059, 1.803, 10.491], [10.395, 2.972, 9.495], [7.341, 8.718, 6.928], [9.995, 4.036, 0.546], [10.77, 6.928, 8.871], [14.015, 9.717, 2.204], [10.873, 13.951, 8.564], [4.904, 0.152, 1.545], [4.573, 1.191, 5.221], [2.834, 8.279, 2.102], [11.281, 10.54, 10.508], [12.658, 14.994, 14.192], [5.7, 12.488, 6.48], [2.444, 13.884, 13.196], [1.341, 6.802, 7.678], [5.134, 11.984, 12.721], [14.448, 9.058, 10.367], [4.004, 9.561, 13.524], [7.673, 2.793, 3.981], [5.459, 10.658, 2.361], [8.889, 11.984, 5.034], [13.252, 7.726, 6.206], [14.492, 13.316, 10.451], [7.908, 8.682, 12.244], [11.591, 13.441, 2.283], [4.056, 4.25, 2.659], [7.404, 11.794, 9.46], [4.293, 9.409, 6.247], [0.201, 13.773, 4.265], [9.329, 10.566, 1.079], [10.391, 8.144, 6.333], [11.131, 5.866, 11.944], [0.752, 2.745, 14.631], [12.777, 11.749, 6.127], [2.519, 12.363, 1.595], [10.711, 4.148, 5.154], [13.401, 1.564, 7.112], [13.149, 2.08, 3.016], [7.387, 4.466, 11.157], [5.867, 0.924, 11.979], [7.011, 1.086, 8.434], [9.322, 12.769, 13.21], [9.022, 0.536, 0.6], [7.469, 4.751, 7.521], [1.845, 10.532, 5.43], [15.001, 7.345, 13.991], [8.619, 0.081, 4.523], [2.953, 10.896, 9.69], [14.503, 4.783, 10.899], [4.557, 6.408, 4.392], [14.355, 5.608, 2.505], [4.738, 7.478, 10.179], [4.188, 3.697, 8.168], [6.385, 3.584, 14.921], [1.686, 3.166, 5.286], [1.774, 14.259, 7.509], [4.29, 6.339, 13.847], [13.328, 11.382, 13.924], [11.749, 2.221, 12.843], [3.185, 4.204, 12.29], [11.295, 7.686, 0.4], [6.847, 7.176, 1.104], [10.607, 7.231, 3.037], [12.839, 1.775, 10.176]]}}, "structure_relaxed_by_dft": {"cubic_cell_side_angstrom": 15.191, "positions_angstrom": {"Ge": [[5.037, 4.472, 10.298], [6.328, 9.658, 15.144], [6.775, 1.923, 1.58], [8.667, 2.686, 13.847], [14.453, 4.063, 4.635], [12.409, 13.503, 12.266], [6.656, 0.009, 6.143], [8.992, 11.537, 11.505]], "Sb": [[4.199, 13.518, 11.125], [8.198, 8.99, 3.047], [0.07, 13.908, 1.493], [1.98, 5.642, 1.002], [12.729, 14.843, 4.658], [8.787, 15.038, 10.136], [4.43, 6.754, 7.268], [0.415, 11.166, 12.136], [1.259, 7.211, 12.068], [1.042, 11.585, 8.046], [1.257, 10.193, 0.541], [13.568, 4.904, 13.865], [11.95, 8.949, 11.868], [3.392, 13.743, 5.303], [6.88, 13.86, 14.455], [11.291, 11.342, 3.478], [10.128, 11.663, 7.494], [7.407, 12.686, 2.199], [4.164, 1.588, 14.121], [1.574, 4.053, 8.113], [9.02, 6.602, 14.503], [0.333, 8.052, 3.964], [8.428, 7.32, 6.046], [10.645, 1.785, 6.902], [0.596, 0.448, 11.88], [1.009, 1.376, 2.272], [13.042, 4.795, 6.8], [7.837, 6.885, 10.008]], "Te": [[2.707, 1.035, 9.801], [10.485, 2.673, 9.637], [7.549, 9.153, 7.988], [9.855, 4.228, 0.563], [11.337, 6.678, 10.065], [14.172, 9.929, 2.379], [10.936, 14.229, 8.496], [4.841, 0.158, 1.516], [4.57, 1.171, 5.141], [2.687, 8.412, 2.262], [11.37, 11.236, 10.273], [13.547, 0.04, 14.101], [5.768, 12.777, 6.539], [2.429, 14.022, 13.341], [1.679, 6.873, 7.871], [5.369, 11.741, 13.083], [14.503, 9.183, 10.411], [3.9, 9.046, 13.879], [7.484, 2.94, 3.886], [5.419, 10.745, 2.368], [8.849, 12.191, 4.779], [13.284, 7.666, 6.205], [14.682, 13.384, 10.498], [8.566, 9.162, 12.384], [11.778, 13.761, 2.143], [4.032, 4.431, 2.675], [7.348, 12.518, 9.703], [4.618, 9.556, 6.457], [0.103, 13.734, 4.297], [9.218, 10.8, 1.014], [10.823, 8.392, 7.233], [11.035, 5.312, 12.46], [1.179, 2.896, 15.039], [12.65, 11.979, 6.098], [2.588, 12.535, 1.713], [10.781, 4.226, 5.247], [13.507, 1.587, 7.186], [13.492, 2.137, 2.976], [7.409, 3.907, 11.094], [6.184, 0.494, 12.361], [7.283, 1.394, 8.279], [9.537, 13.332, 13.34], [8.915, 0.738, 0.598], [7.9, 5.147, 7.725], [2.14, 10.516, 5.595], [14.845, 7.672, 14.307], [8.557, 0.389, 4.331], [2.929, 10.933, 10.026], [14.953, 4.919, 11.435], [4.635, 6.613, 4.324], [14.29, 5.778, 2.655], [4.952, 7.079, 10.442], [4.411, 3.67, 7.85], [6.228, 3.637, 14.846], [1.67, 3.412, 5.345], [1.703, 14.343, 7.556], [3.574, 6.177, 13.823], [13.192, 11.406, 13.791], [12.222, 2.262, 13.046], [3.206, 3.277, 11.728], [11.235, 7.994, 0.46], [6.886, 7.232, 1.224], [10.654, 7.488, 3.082], [13.109, 1.89, 10.201]]}}, "structure_as_vasp_had_left_it": {"cubic_cell_side_angstrom": 15.163, "positions_angstrom": {"Ge": [[5.125, 4.55, 10.314], [6.381, 9.682, 15.137], [6.834, 1.915, 1.601], [8.697, 2.678, 13.802], [14.423, 4.021, 4.655], [12.361, 13.466, 12.178], [6.667, 15.127, 6.123], [8.945, 11.42, 11.415]], "Sb": [[4.188, 13.592, 11.103], [8.311, 9.033, 3.058], [0.132, 13.84, 1.51], [2.03, 5.784, 1.088], [12.712, 14.889, 4.581], [8.768, 14.849, 10.063], [4.257, 6.872, 7.548], [0.487, 11.209, 12.14], [1.295, 7.215, 12.044], [0.902, 11.751, 8.084], [1.357, 10.126, 0.534], [13.559, 4.875, 13.839], [11.979, 8.967, 11.879], [3.36, 13.778, 5.321], [6.886, 13.836, 14.407], [11.392, 11.286, 3.448], [10.186, 11.292, 7.332], [7.462, 12.66, 2.162], [4.21, 1.593, 14.146], [1.529, 3.917, 8.153], [9.03, 6.576, 14.498], [0.091, 8.068, 4.106], [7.548, 7.016, 5.533], [10.559, 1.695, 6.949], [0.581, 0.571, 12.15], [1.046, 1.393, 2.177], [12.991, 4.705, 6.819], [7.943, 6.908, 9.716]], "Te": [[2.752, 1.158, 9.987], [10.44, 2.543, 9.71], [7.367, 9.051, 7.483], [9.949, 4.199, 0.537], [11.42, 6.654, 10.019], [14.085, 9.914, 2.329], [10.861, 14.047, 8.364], [4.872, 0.169, 1.553], [4.609, 1.207, 5.151], [2.679, 8.39, 2.378], [11.356, 11.188, 10.205], [13.459, 15.145, 14.13], [5.748, 12.702, 6.465], [2.491, 14.021, 13.415], [1.508, 6.78, 8.081], [5.359, 11.729, 13.027], [14.531, 9.206, 10.439], [3.884, 9.132, 13.863], [7.549, 2.936, 3.901], [5.474, 10.71, 2.4], [8.921, 12.232, 4.74], [13.213, 7.697, 6.392], [14.725, 13.489, 10.579], [8.546, 9.039, 12.297], [11.818, 13.719, 2.092], [4.12, 4.523, 2.74], [7.257, 12.347, 9.629], [4.35, 9.613, 6.42], [0.122, 13.769, 4.325], [9.264, 10.782, 0.933], [10.501, 8.264, 6.677], [11.012, 5.299, 12.38], [1.131, 2.86, 14.892], [12.71, 11.897, 6.048], [2.668, 12.471, 1.755], [10.765, 4.122, 5.227], [13.444, 1.55, 7.2], [13.477, 2.14, 2.92], [7.553, 4.086, 11.041], [6.197, 0.536, 12.313], [7.267, 1.328, 8.282], [9.499, 13.192, 13.294], [8.946, 0.707, 0.573], [7.674, 5.037, 7.524], [1.859, 10.6, 5.602], [14.899, 7.644, 14.338], [8.612, 0.333, 4.349], [2.861, 11.003, 9.99], [14.954, 4.912, 11.411], [4.585, 6.659, 4.526], [14.243, 5.757, 2.687], [5.097, 7.172, 10.52], [4.417, 3.795, 7.857], [6.276, 3.655, 14.864], [1.679, 3.371, 5.367], [1.755, 14.447, 7.608], [3.607, 6.237, 13.85], [13.143, 11.382, 13.746], [12.203, 2.253, 13.051], [3.31, 3.41, 11.803], [11.259, 7.973, 0.437], [6.94, 7.249, 1.289], [10.731, 7.52, 3.104], [13.097, 1.83, 10.205]]}}, "notes_on_the_results": {"why_null": "Values of youngs_modulus_gpa, bulk_modulus_gpa and shear_modulus_gpa that aren't known to be sound are left out."}, "run_times": ["melt and quench on a learned NEP in LAMMPS, and an anneal on PET-MAD-S 1.6, 6 runs (100 atoms): 879 to 1,218 s each on 4 vCPUs (AMD EPYC).", "r²SCAN+rVV10 relaxation in our DFT code, 5 runs (100 atoms): 134 to 340 s each on 8 vCPUs (AMD EPYC, Intel Xeon).", "r²SCAN optical spectrum and HSE06 levels in our DFT code, 5 runs (100 atoms): 132 to 189 s each on 16 vCPUs (AMD EPYC)."]}